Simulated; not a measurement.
{"formula": "Ba3Ga4Ge4", "space_group": "C2/m", "property": "optical response and colour of a metal", "method": {"name": "r²SCAN", "program": "dft", "known_error": "In our tests on 21 metals, its reflectance near 633 nm missed the measured one by 4 percentage points in the median, but by 19 to 28 in copper, TiN and AuAl₂, and in an earlier test by 38 in VN."}, "notes": ["The spectrum is that of independent particles, without local fields or spin–orbit coupling. The free electrons' damping isn't calculated, but taken as 0.1 eV. The transitions between bands are smeared by 0.1 eV, and their lifetimes, which would smooth peaks and dips, are left out.", "A reflectance is a flat surface's at normal incidence, and the colour is that of its mirror reflection in daylight. They and ε are means over polarisations. The film is free-standing and has that mean ε, and the sunlight is AM1.5G. The sphere is far smaller than the wavelength, and a value for a range is a mean over photon energy.", "The lowest plasmon is taken as the first energy at which ε₁ rises through zero with an ε₂ under 2, or under 5 if that zero is sharp. The strongest peak of energy loss can lie far higher. Over 8 eV ε₁ often grazes zero, so the plasmon can be many eV wide, and another zero could have counted. Its energy hasn't been tested against measurement."], "values": {"unscreened_plasma_energy_of_free_electrons_eV": 2.91, "least_unscreened_plasma_energy_over_polarisations_eV": 2.17, "polarisation_of_plasmon_and_onset": "in the direction in which the crystal conducts best", "lowest_plasmon_eV": 11.82, "interband_onset_eV": null, "reflectance_percent": {"450 nm": 47, "550 nm": 47, "633 nm": 47, "650 nm": 47}, "permittivity_at_633_nm": {"ε1": 7.0, "ε2": 18}, "interband_ε2": {"0.5 eV": 37, "0.75 eV": 27, "1 eV": 19, "1.25 eV": 18, "1.5 eV": 18, "2 eV": 18, "3 eV": 16, "5 eV": 7.4}, "colour_CIELAB": {"L*": 74, "a*": 0, "b*": 0, "C*": 0}, "sunlight_absorbed_by_an_opaque_piece_percent": 50, "daylight_through_a_10_nm_film_percent": 25, "width_of_hyperbolic_range_eV": 0.0, "absorption_of_a_small_sphere_in_water_um2_per_um3": {"400 to 700 nm": 14, "700 to 1350 nm": 5.8}, "mean_interband_ε2_from_800_to_2500_nm": 22}, "structure": {"cell": {"a": 25.682, "b": 4.369, "c": 5.136, "beta": 100.1}, "sites": [["Ba", "2a", 0, 0, 0], ["Ba", "4i", 0.3509, 0, 0.8796], ["Ga", "4i", 0.0968, 0, 0.5169], ["Ga", "4i", 0.2479, 0, 0.2651], ["Ge", "4i", 0.1968, 0, 0.6886], ["Ge", "4i", 0.4509, 0, 0.406]], "relaxed_in": "r²SCAN", "starting_structure": "a calculated one from the Alexandria database"}, "ground_state": {"method": "r²SCAN", "program": "dft", "energy_above_hull_meV_per_atom": 43, "magnetic_order": "none"}, "notes_on_the_results": {"notes": ["The free electrons' plasma energy is 2.91 eV (3.6 at 3° from c, 2.8 along b and 2.2 nearly perpendicular to the bc plane). The plasmon is given for light polarised in the direction in which the crystal conducts best. That polarisation's ε₁ first rises through zero at 1.84 eV, but with an ε₂ of 11 that is too damped to count as a plasmon. The lowest zero that is sharp, or has little loss, is the plasmon at 11.82 eV.", "For light polarised in the direction in which the crystal conducts best, the ε₂ of the transitions between bands is already over 1 at 0.3 eV, the lowest energy that is looked at, so no onset is given. A clear window, in which it stays under 1 just above the plasmon, is looked for only where the plasmon lies under 5 eV.", "At 633 nm, by axis, ε is 1.3 + 11i nearly perpendicular to the ab plane, 7.9 + 20i at 5° from a and 12 + 23i along b. Depending on the polarisation, the reflectance runs from 41 to 51%, a contrast of 11 points by the unrounded values.", "The absorption of a small sphere of it in water has no strong, clear peak between 0.5 and 5 eV, but rises to 69 μm² per μm³ by 5 eV. The sphere's plasmon needs ε₁ near −3.5 and a small ε₂.", "From 0.3 eV, the lowest energy that is looked at, to 1.84 eV, ε₁ is negative for one polarisation and positive for another, and that is the widest of several such stretches. But to count as hyperbolic it has to be larger in size than ε₂ in both, and no such range is 0.05 eV wide. Within that stretch it comes nearest at 0.87 eV, where ε is −10 + 25i at 6° from c and 8.3 + 20i nearly perpendicular to the bc plane."]}, "run_times": {"this_property": ["r²SCAN single point with independent-particle optics (11 atoms, 240 k-points, 164 bands, k·p interpolation between the k-points): 72 s on 16 vCPUs (AMD EPYC)."]}}